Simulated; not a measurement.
{"material": "amorphous SiO₂/largely crystalline HfO₂ with an oxide layer of Hg", "family": "dipole layers between amorphous silica and largely crystalline hafnia", "design": {"dopant": "Hg", "codopant": null, "share": 50}, "added_cations_1e14_per_cm2": {"Hg": 7.26}, "method": "Learned potentials made this structure. NEP89 quenched the two films, and PET-MAD relaxed them, and then, with every mass set to 25 u, melted the middle of the stack at 5000 K, held it at 3200 K for 4.5 ps, cooled it to 1400 K in 9 ps and then to 100 K, and relaxed it. r²SCAN at 500 eV (PAW, Γ point, dipole correction) then relaxed it for up to 12 steps, towards 0.12 eV/Å. Atoms tagged 0 stayed where the potentials put them, and those tagged 2 moved as one body. The undoped stacks' and crystalline oxides' values were calculated beforehand in the DFT code, with the same PAW files. A threshold shift is the vacuum step of a blank, which is the same stack with a layer of HfO₂, less this stack's.", "check_against_measurements": "This method missed its check: for six elements, differences between mean shifts were 0.32 V off, where 0.25 was allowed and predicting no change gives 0.44. That supports a large change's direction, and not its size. The other quantities are unchecked. No measured shift was compared for Hg.", "limits": "There is no silicon channel, gate metal or fixed charge, and the layer was put at the interface by hand. The potentials have no explicit long-range electrostatics. PET-MAD's energies favour large dipoles more than r²SCAN's do, so it probably exaggerates differences between layers. The slab's free faces can set its gap. The melt's height is fixed by an assumed volume for each oxide, which the added thickness mostly repeats.", "note": "This is one small glass. Its step scatters from glass to glass by 0.6 to 1.2 V, depending on the layer, so only the mean of many is a prediction. A state's shares are as the DFT code divides it among the atoms, and another division would give other shares.", "zero_of_the_shifts": "The blank only adds HfO₂ to HfO₂, which should shift nothing, yet its vacuum step lies 0.26 ± 0.05 V from that of the stack with no layer, for an unknown cause. So the zero of these shifts is unsure by about that much, and those from the blank were mostly more negative than the measured ones.", "r2SCAN": {"vacuum_step_hafnia_less_silica_eV": -0.769, "slab_gap_eV": 1.679, "highest_filled_state_shares": {"O": 0.85, "Si": 0.0, "Hf": 0.01, "Hg": 0.14}, "lowest_empty_state_shares": {"O": 0.47, "Si": 0.0, "Hf": 0.03, "Hg": 0.49}, "threshold_shift_V": -0.816, "largest_force_left_eV_per_angstrom": 0.552, "dopants": {"Hg": {"effective_coordination_number": 2.41, "oxygen_bond_angstrom": 2.077, "share_of_its_oxygens_on_Si": 0.38, "share_of_its_oxygens_on_Hf": 0.56}}, "Si_O_Si_bridges": 45, "oxygens_on_one_Si": 6, "O_O_bonds": 0}, "structure_from_the_learned_potentials": {"cell_angstrom": [10.5, 10.5, 29.0], "elements": "O O Si O O O O Si O O O Si O O O Si O Si Si O O O O O O O Si O Si Si O O O Si O O Si O Si O Si O O O O Si O O Si O Si O O O O Si O O Si O O Si Si O O Si Si O Si Si O O O Hf O Hf O Hf Hf Hf Hf Hf O O O O O Hf O O O O O O O Hf O Hf O Hf O Hf O O Hf O Hf O Hf O O O Hf O O O O Hf O O O O O Hf O Hf Hf O O O Hf O Hf O O O O Hf O Hf O O O O O O Hg Hg O Hg Hg Hg Hg Hg O O Hg O O O", "tags": "0111011001111001111101001101100101010000011001100000110001111011000011011112221212222212111212112221222111221211112221221212112112111111222221211111111111111111", "positions_angstrom": [[8.967, 6.445, 8.194], [10.238, 9.585, 12.621], [0.747, 3.387, 11.896], [5.052, 6.724, 9.773], [9.405, 0.626, 8.081], [8.54, 6.237, 12.393], [9.001, 4.916, 10.193], [9.169, 3.607, 6.326], [5.308, 5.463, 5.367], [5.054, 3.068, 13.438], [7.765, 8.889, 12.567], [7.576, 7.456, 11.887], [3.664, 7.677, 11.73], [7.286, 8.563, 7.958], [1.901, 3.538, 7.607], [1.592, 0.669, 11.325], [8.703, 0.147, 10.753], [1.995, 4.327, 9.035], [9.727, 10.37, 9.502], [2.994, 9.332, 9.693], [4.008, 9.13, 7.447], [3.577, 4.712, 9.155], [6.119, 5.39, 7.799], [0.86, 5.498, 8.868], [4.751, 10.252, 11.379], [8.309, 0.811, 13.412], [3.455, 10.267, 8.443], [7.069, 4.123, 11.912], [3.467, 9.215, 11.251], [6.698, 5.622, 6.248], [3.082, 10.198, 5.285], [0.687, 0.3, 10.032], [2.336, 0.606, 7.619], [8.758, 10.181, 12.35], [7.866, 4.524, 5.9], [9.669, 3.722, 12.231], [9.377, 0.523, 6.454], [7.292, 7.122, 5.892], [1.704, 3.716, 6.005], [3.676, 7.601, 5.152], [1.979, 0.696, 6.024], [2.239, 9.874, 12.088], [6.073, 7.01, 12.241], [3.804, 6.419, 7.331], [4.608, 0.813, 8.965], [0.919, 4.63, 14.567], [5.338, 2.48, 10.909], [8.884, 2.026, 6.001], [8.414, 7.812, 8.869], [9.402, 3.874, 7.911], [4.685, 5.792, 8.522], [0.396, 0.261, 5.876], [2.904, 1.492, 10.79], [4.562, 4.992, 11.709], [2.661, 4.949, 5.442], [9.754, 5.168, 8.816], [0.123, 4.007, 5.643], [1.386, 3.655, 10.413], [5.499, 3.668, 12.028], [1.477, 4.22, 13.053], [7.729, 7.534, 10.288], [7.172, 8.71, 6.324], [8.538, 4.753, 11.715], [2.3, 4.929, 15.329], [8.358, 9.813, 5.955], [4.127, 9.036, 5.831], [3.829, 6.07, 5.749], [2.122, 2.226, 5.448], [4.804, 6.557, 11.373], [4.48, 1.173, 10.56], [5.762, 9.239, 5.658], [9.684, 8.791, 9.111], [7.519, 4.453, 20.142], [7.492, 3.176, 18.432], [2.171, 2.025, 18.123], [3.975, 9.453, 22.314], [0.474, 5.572, 23.794], [2.222, 1.616, 23.417], [4.007, 8.472, 18.509], [7.471, 4.209, 22.324], [5.736, 5.849, 19.718], [2.224, 6.869, 23.422], [9.213, 5.619, 21.842], [7.475, 8.017, 23.848], [9.211, 0.368, 21.83], [0.473, 8.014, 23.844], [3.97, 9.713, 20.173], [0.473, 4.206, 22.319], [7.48, 7.01, 20.044], [9.168, 9.724, 18.208], [5.766, 4.541, 18.227], [5.726, 8.338, 22.033], [4.217, 3.348, 16.384], [2.222, 5.618, 21.838], [0.439, 6.987, 19.815], [0.455, 8.454, 18.296], [7.471, 2.764, 23.846], [7.473, 9.455, 22.314], [9.22, 3.092, 22.03], [9.219, 5.884, 19.687], [9.222, 8.339, 22.03], [0.472, 9.454, 22.315], [7.468, 0.322, 23.788], [9.336, 4.558, 18.17], [7.48, 8.476, 18.632], [0.476, 9.714, 20.114], [9.219, 1.618, 23.416], [5.721, 3.092, 22.032], [2.229, 0.615, 19.669], [5.724, 5.621, 21.84], [3.972, 1.723, 19.875], [2.26, 9.754, 18.188], [0.511, 3.196, 18.57], [2.286, 7.27, 18.184], [3.974, 0.319, 23.787], [2.225, 3.089, 22.027], [0.473, 2.762, 23.839], [9.269, 0.619, 19.679], [5.72, 0.369, 21.828], [3.974, 8.013, 23.844], [7.727, 3.42, 16.354], [2.223, 8.339, 22.03], [7.491, 9.708, 20.222], [5.725, 6.868, 23.426], [7.518, 1.705, 19.936], [4.008, 3.235, 18.396], [5.721, 1.615, 23.417], [5.788, 2.036, 18.175], [3.999, 4.48, 20.167], [0.465, 0.321, 23.786], [5.737, 0.656, 19.68], [9.075, 7.232, 18.059], [2.235, 5.885, 19.696], [0.629, 8.312, 16.278], [1.71, 0.759, 14.709], [0.508, 1.762, 20.024], [7.47, 5.572, 23.804], [9.222, 6.869, 23.426], [3.97, 2.761, 23.846], [3.973, 4.205, 22.321], [2.22, 0.366, 21.834], [0.447, 4.461, 20.203], [3.973, 5.571, 23.796], [4.015, 7.0, 19.95], [4.059, 8.361, 16.287], [5.791, 7.264, 18.154], [3.021, 6.664, 15.849], [8.859, 5.445, 16.026], [10.355, 5.84, 14.569], [2.873, 2.254, 15.416], [9.591, 1.95, 14.482], [6.226, 3.274, 15.058], [6.269, 6.37, 15.939], [2.827, 9.808, 15.526], [9.313, 2.045, 18.182], [2.198, 4.508, 18.265], [0.054, 8.83, 14.458], [0.298, 3.32, 15.382], [5.775, 9.736, 18.248], [0.798, 1.787, 12.183]]}, "structure_after_r2SCAN": {"cell_angstrom": [10.5, 10.5, 29.0], "elements": "O O Si O O O O Si O O O Si O O O Si O Si Si O O O O O O O Si O Si Si O O O Si O O Si O Si O Si O O O O Si O O Si O Si O O O O Si O O Si O O Si Si O O Si Si O Si Si O O O Hf O Hf O Hf Hf Hf Hf Hf O O O O O Hf O O O O O O O Hf O Hf O Hf O Hf O O Hf O Hf O Hf O O O Hf O O O O Hf O O O O O Hf O Hf Hf O O O Hf O Hf O O O O Hf O Hf O O O O O O Hg Hg O Hg Hg Hg Hg Hg O O Hg O O O", "tags": "0111011001111001111101001101100101010000011001100000110001111011000011011112221212222212111212112221222111221211112221221212112112111111222221211111111111111111", "positions_angstrom": [[8.967, 6.445, 8.194], [10.383, 9.686, 12.625], [0.874, 3.368, 11.852], [5.098, 6.696, 9.788], [9.405, 0.626, 8.081], [8.616, 6.274, 12.413], [9.056, 4.931, 10.206], [9.169, 3.607, 6.326], [5.308, 5.463, 5.367], [5.449, 3.05, 13.483], [7.912, 8.929, 12.585], [7.657, 7.501, 11.905], [3.737, 7.648, 11.741], [7.286, 8.563, 7.958], [1.901, 3.538, 7.607], [1.636, 0.629, 11.342], [8.778, 0.197, 10.788], [2.0, 4.336, 9.013], [9.761, 10.382, 9.503], [3.026, 9.315, 9.698], [4.008, 9.13, 7.447], [3.579, 4.726, 9.167], [6.119, 5.39, 7.799], [0.86, 5.498, 8.868], [4.819, 10.216, 11.355], [8.504, 0.883, 13.481], [3.455, 10.267, 8.443], [7.234, 4.101, 11.874], [3.532, 9.182, 11.241], [6.698, 5.622, 6.248], [3.082, 10.198, 5.285], [0.738, 0.274, 10.036], [2.336, 0.606, 7.619], [8.882, 10.244, 12.385], [7.866, 4.524, 5.9], [9.841, 3.804, 12.257], [9.377, 0.523, 6.454], [7.292, 7.122, 5.892], [1.704, 3.716, 6.005], [3.676, 7.601, 5.152], [1.979, 0.696, 6.024], [2.322, 9.842, 12.103], [6.149, 7.058, 12.271], [3.804, 6.419, 7.331], [4.608, 0.813, 8.965], [1.235, 4.667, 14.401], [5.4, 2.441, 10.955], [8.884, 2.026, 6.001], [8.414, 7.812, 8.869], [9.402, 3.874, 7.911], [4.685, 5.792, 8.522], [0.396, 0.261, 5.876], [2.958, 1.467, 10.84], [4.738, 4.964, 11.756], [2.661, 4.949, 5.442], [9.754, 5.168, 8.816], [0.123, 4.007, 5.643], [1.407, 3.582, 10.34], [5.683, 3.642, 12.02], [1.759, 4.178, 12.912], [7.746, 7.545, 10.302], [7.172, 8.71, 6.324], [8.675, 4.795, 11.74], [2.618, 5.077, 15.129], [8.358, 9.813, 5.955], [4.127, 9.036, 5.831], [3.829, 6.07, 5.749], [2.122, 2.226, 5.448], [4.902, 6.544, 11.394], [4.524, 1.15, 10.566], [5.762, 9.239, 5.658], [9.678, 8.8, 9.128], [8.254, 4.517, 20.02], [8.203, 3.222, 18.31], [2.916, 2.086, 17.996], [4.686, 9.521, 22.178], [1.185, 5.64, 23.657], [2.933, 1.684, 23.281], [4.651, 8.569, 18.28], [8.182, 4.277, 22.188], [6.445, 5.931, 19.65], [2.935, 6.937, 23.286], [9.924, 5.687, 21.706], [8.186, 8.085, 23.712], [9.922, 0.436, 21.694], [1.184, 8.082, 23.708], [4.656, 9.784, 19.984], [1.184, 4.274, 22.183], [8.139, 7.105, 19.838], [9.861, 9.738, 18.064], [6.471, 4.526, 18.262], [6.437, 8.406, 21.897], [4.904, 3.79, 16.285], [2.933, 5.686, 21.702], [1.096, 7.075, 19.644], [1.185, 8.54, 18.168], [8.182, 2.832, 23.71], [8.184, 9.523, 22.178], [9.931, 3.16, 21.894], [9.903, 5.916, 19.584], [9.933, 8.407, 21.894], [1.183, 9.522, 22.179], [8.178, 0.39, 23.652], [10.021, 4.565, 18.081], [8.179, 8.549, 18.419], [1.181, 9.792, 19.949], [9.93, 1.686, 23.28], [6.432, 3.16, 21.896], [2.929, 0.676, 19.555], [6.435, 5.689, 21.704], [4.679, 1.801, 19.81], [2.932, 9.825, 18.035], [1.195, 3.246, 18.434], [2.946, 7.321, 18.023], [4.686, 0.387, 23.651], [2.936, 3.157, 21.891], [1.184, 2.83, 23.703], [9.953, 0.661, 19.544], [6.431, 0.437, 21.692], [4.684, 8.081, 23.708], [8.286, 3.74, 16.203], [2.934, 8.407, 21.894], [8.188, 9.778, 20.04], [6.436, 6.936, 23.29], [8.199, 1.774, 19.782], [4.682, 3.285, 18.386], [6.432, 1.683, 23.281], [6.44, 2.058, 17.999], [4.662, 4.562, 20.047], [1.176, 0.389, 23.65], [6.432, 0.691, 19.537], [9.716, 7.22, 17.84], [2.908, 5.95, 19.565], [1.267, 8.398, 16.1], [2.476, 1.077, 14.551], [1.198, 1.83, 19.869], [8.181, 5.64, 23.668], [9.933, 6.937, 23.29], [4.681, 2.829, 23.71], [4.684, 4.273, 22.184], [2.931, 0.434, 21.698], [1.153, 4.548, 20.055], [4.684, 5.639, 23.66], [4.756, 7.088, 19.696], [4.514, 8.51, 16.076], [6.516, 7.227, 17.74], [3.3, 6.874, 15.627], [9.559, 5.829, 16.12], [10.665, 5.866, 14.301], [3.537, 2.65, 15.244], [9.911, 2.034, 14.438], [6.938, 3.234, 14.839], [5.868, 5.701, 16.349], [3.521, 10.062, 15.258], [9.996, 2.058, 18.013], [2.885, 4.56, 18.155], [0.481, 8.986, 14.391], [0.687, 3.38, 15.29], [6.455, 9.725, 18.096], [0.85, 1.774, 12.186]]}, "run_times": ["melt and quench of 2 cells with the learned potential PET-MAD, 64 runs (160 atoms): 2,447 to 7,797 s each on 4 vCPUs (AMD EPYC, Intel Xeon).", "r²SCAN relaxation, 121 runs (160 atoms): 114 to 1,939 s each on 16 vCPUs (AMD EPYC, Intel Xeon).", "HSE06 single point, 3 runs (160 atoms): 553 to 1,151 s each on 16 vCPUs (AMD EPYC, Intel Xeon)."]}